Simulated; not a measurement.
{"formula": "PdPtS2", "space_group": "Pmmm", "property": "band gap under pressure", "method": {"name": "r²SCAN, from cells of slightly less and more volume with the shape and atoms relaxed, at 0 K", "program": "dft", "known_error": "In our tests of r²SCAN on nine mostly stiff crystals without moments, the gap's dE/d ln V was on average 1.0 eV from the measured one and its dE/dP 7 meV per GPa, though a soft crystal's error per GPa can be many times that."}, "notes": ["The remaining notes are on the crystal's structure and ground state.", "The ground state's two gaps alone don't show whether spin–orbit coupling has inverted the bands."], "caution": "Some of these results are doubtful; see the notes after them.", "values": {"gap_slope_with_pressure_meV_per_GPa": 12.6, "gap_slope_with_log_volume_eV": -1.47, "least_direct_gap_slope_with_log_volume_eV": null, "hydrostatic_bulk_modulus_GPa": 117}, "structure": {"cell": {"a": 3.497, "b": 3.496, "c": 6.142}, "sites": [["Pd", "1a", 0, 0, 0], ["Pt", "1h", 0.5, 0.5, 0.5], ["S", "2s", 0.5, 0, 0.2523]], "relaxed_in": "r²SCAN", "starting_structure": "a calculated one from the Open Quantum Materials Database"}, "ground_state": {"method": "r²SCAN", "program": "dft", "energy_above_hull_meV_per_atom": 3, "band_gap_eV": 0.2, "band_gap_with_spin_orbit_eV": 0.16, "magnetic_order": "none"}, "notes_on_the_results": {"notes": ["With 1% less and more volume (steps of 0.01 in ln V), and the shape and atoms relaxed, the pressure changes by +1.19 and −1.14 GPa, which is a bulk modulus of 117 GPa. Each 1% of volume changes a by 0.56%, b by 0.41% and c by 0.04%.", "The r²SCAN gap changes by +15 meV when squeezed and by −15 meV when stretched, so dE/d ln V is −1.47 eV and dE/dP is 12.6 meV per GPa.", "The least direct gap changes by +12 meV when squeezed and by −26 meV when stretched. Those make no single slope. The squeezed side alone gives a dE/d ln V of −1.16 eV and the stretched side −2.61, and neither counts as a result.", "Spin–orbit coupling may invert the bands, and these values, which leave it out, could then be far off.", "The remaining notes are on the crystal's structure and ground state.", "In r²SCAN, a gap as narrow as this crystal's is often half the real one, or less."]}, "run_times": {"this_property": ["r²SCAN relaxation in a fixed cell, 6 runs (4 atoms, 486 k-points): from 9 s (1 step) to 17 s (3 steps) on 4 vCPUs (AMD EPYC), summing to 81 s.", "r²SCAN single point with band energies, 3 runs (4 atoms, bands at 284 k-points): from 9 s (294 k-points) to 13 s (280 k-points) on 4 vCPUs (AMD EPYC), summing to 34 s.", "Together these used 7.7 vCPU-minutes."]}}